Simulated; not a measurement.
{"material": "amorphous SiO₂/largely crystalline HfO₂ with an oxide layer of 50% Tb and 50% W", "family": "dipole layers between amorphous silica and largely crystalline hafnia", "design": {"dopant": "W", "codopant": "Tb", "share": 50}, "added_cations_1e14_per_cm2": {"Tb": 3.63, "W": 3.63}, "method": "Learned potentials made this structure. NEP89 quenched the two films, and PET-MAD relaxed them, and then, with every mass set to 25 u, melted the middle of the stack at 5000 K, held it at 3200 K for 4.5 ps, cooled it to 1400 K in 9 ps and then to 100 K, and relaxed it. r²SCAN in our DFT code at 500 eV (PAW, Γ point, dipole correction) then relaxed it for up to 12 steps, towards 0.12 eV/Å. Atoms tagged 0 stayed where the potentials put them, and those tagged 2 moved as one body. The undoped stacks' and crystalline oxides' values were calculated beforehand in our DFT code, with the same PAW files. A threshold shift is the vacuum step of a blank, which is the same stack with a layer of HfO₂, less this stack's. The learned potential is poor for open 4f shells, so it melted Y in place of Tb, and only the DFT relaxation tells the two apart. There Tb is trivalent, with its 4f electrons held in the core, so their levels are left out of the gap.", "check_against_measurements": "This method missed its check: for six elements, differences between mean shifts were 0.32 V off, where 0.25 was allowed and predicting no change gives 0.44. That supports a large change's direction, and not its size. The other quantities are unchecked. No measured shift was compared for Tb. No measured shift was compared for W.", "limits": "There is no silicon channel, gate metal or fixed charge, and the layer was put at the interface by hand. The potentials have no explicit long-range electrostatics. PET-MAD's energies favour large dipoles more than r²SCAN's do, so it probably exaggerates differences between layers. The slab's free faces can set its gap. The melt's height is fixed by an assumed volume for each oxide, which the added thickness mostly repeats.", "note": "This is one small glass. Its step scatters from glass to glass by 0.6 to 1.2 V, depending on the layer, so only the mean of many is a prediction. A state's shares are as our DFT code divides it among the atoms, and another division would give other shares.", "caution": "Some of these results are doubtful; see the notes after them.", "zero_of_the_shifts": "The blank only adds HfO₂ to HfO₂, which should shift nothing, yet its vacuum step lies 0.26 ± 0.05 V from that of the stack with no layer, for an unknown cause. So the zero of these shifts is unsure by about that much, and those from the blank were mostly more negative than the measured ones. This layer's mean shift is negative from the blank and positive from the stack with no layer, so the calculation doesn't show which way it moves a threshold.", "threshold_shift_of_all_cells_V": {"mean": -0.208, "standard_error": 0.063, "cells": 125, "mean_from_the_stack_with_no_layer": 0.048}, "r2SCAN": {"vacuum_step_hafnia_less_silica_eV": -1.977, "slab_gap_eV": 2.302, "highest_filled_state_shares": {"O": 0.95, "Si": 0.02, "Hf": 0.0, "Tb": 0.02, "W": 0.01}, "lowest_empty_state_shares": {"O": 0.38, "Si": 0.0, "Hf": 0.05, "Tb": 0.0, "W": 0.56}, "threshold_shift_V": 0.549, "largest_force_left_eV_per_angstrom": 0.057, "dopants": {"Tb": {"effective_coordination_number": 5.73, "oxygen_bond_angstrom": 2.316, "share_of_its_oxygens_on_Si": 0.32, "share_of_its_oxygens_on_Hf": 0.37}, "W": {"effective_coordination_number": 4.66, "oxygen_bond_angstrom": 1.838, "share_of_its_oxygens_on_Si": 0.05, "share_of_its_oxygens_on_Hf": 0.6}}, "Si_O_Si_bridges": 45, "oxygens_on_one_Si": 6, "O_O_bonds": 0}, "structure_from_the_learned_potentials": {"cell_angstrom": [10.5, 10.5, 30.0], "elements": "O Si Si Si O O O Si O O O Si Si O Si O Si Si Si O Si O O Si O O O Si Si O O O O O Si O O Si O O Si O O O O Si O O Si O O O O Si O Si O O O Si Si O O Si O O O O O O O O O O O O O O O Hf O O O Hf O O O Hf O O Hf O Hf O O O O Hf O O O Hf O O Hf O O Hf Hf Hf O O O Hf O Hf O O O O O Hf Hf Hf Hf O O O Hf Hf O O Hf O O O Hf Hf Hf O Hf O O O O O O Tb Tb O Tb O W O O O O O W O W O O O W O O Tb O O", "tags": "00111100000110111001000110100110001110100111110011010100111110001101111012212111111212121221211121122221122121122121221212122111122212221121222111111111111111111111111111", "positions_angstrom": [[3.377, 3.662, 5.911], [4.443, 4.417, 6.895], [6.915, 6.291, 9.089], [4.738, 1.839, 11.783], [0.688, 7.802, 14.692], [2.181, 1.139, 17.342], [4.053, 10.207, 8.36], [3.452, 9.07, 7.357], [10.32, 10.194, 5.724], [0.429, 7.787, 7.008], [9.6, 4.135, 7.222], [0.63, 9.37, 13.995], [5.188, 10.445, 9.576], [0.727, 4.237, 5.267], [6.301, 5.677, 13.095], [4.381, 0.538, 10.865], [0.799, 7.699, 11.521], [1.226, 7.245, 8.356], [0.24, 4.218, 8.341], [6.25, 5.699, 14.671], [5.361, 7.169, 6.839], [0.87, 9.965, 8.179], [9.397, 2.346, 5.234], [8.283, 7.586, 11.525], [0.334, 1.315, 10.19], [4.699, 8.564, 6.452], [8.817, 2.519, 11.662], [9.644, 3.925, 5.635], [10.428, 0.563, 8.854], [0.845, 9.09, 12.376], [8.983, 10.262, 9.224], [4.219, 6.012, 6.772], [7.773, 5.666, 7.867], [6.551, 6.678, 5.847], [10.288, 2.655, 10.966], [4.71, 3.13, 10.84], [10.21, 3.785, 9.796], [0.819, 9.331, 6.679], [3.52, 1.963, 12.923], [2.749, 7.837, 8.194], [1.814, 3.294, 6.114], [7.984, 6.985, 10.044], [1.437, 6.3, 17.251], [1.912, 10.1, 14.597], [7.024, 4.238, 12.668], [3.229, 5.674, 12.1], [6.019, 4.172, 6.502], [0.948, 5.666, 8.452], [7.585, 10.021, 10.025], [6.623, 0.859, 9.561], [9.992, 1.498, 7.601], [4.789, 5.942, 12.496], [1.41, 1.772, 5.703], [4.567, 4.419, 9.9], [2.364, 9.515, 6.228], [7.235, 5.285, 6.357], [2.056, 6.806, 12.09], [2.73, 4.47, 13.072], [0.839, 7.791, 9.883], [2.134, 2.963, 13.151], [7.569, 2.7, 12.764], [4.112, 3.984, 8.419], [5.928, 7.349, 8.367], [10.37, 1.303, 6.02], [6.001, 5.186, 9.848], [0.988, 2.936, 11.99], [1.483, 3.366, 7.712], [8.132, 9.232, 11.396], [6.145, 9.149, 9.897], [8.16, 2.117, 14.174], [3.348, 5.28, 10.516], [8.346, 4.826, 5.241], [8.732, 4.375, 21.258], [3.428, 5.502, 22.949], [10.427, 0.251, 22.946], [8.686, 1.708, 21.004], [6.926, 8.03, 22.759], [5.276, 4.284, 20.418], [5.798, 4.488, 17.574], [3.508, 8.424, 20.627], [5.242, 6.961, 20.877], [1.692, 1.621, 21.012], [1.603, 9.377, 20.865], [10.428, 4.028, 24.334], [10.422, 1.692, 19.121], [8.676, 2.734, 24.706], [7.255, 6.492, 19.111], [1.677, 1.365, 23.228], [1.774, 4.15, 20.698], [5.176, 7.987, 24.714], [3.428, 4.027, 24.331], [8.613, 6.887, 21.156], [5.179, 1.364, 23.228], [10.276, 4.487, 19.238], [3.275, 6.968, 19.22], [8.264, 3.949, 16.36], [3.426, 2.776, 22.745], [8.697, 0.406, 19.144], [5.184, 1.811, 21.172], [1.681, 5.175, 24.765], [3.427, 0.249, 22.943], [8.677, 6.62, 23.246], [1.676, 2.734, 24.699], [7.01, 9.596, 18.738], [1.556, 0.337, 19.355], [8.678, 10.431, 24.762], [10.428, 5.504, 22.953], [6.895, 8.31, 20.468], [10.426, 9.284, 24.341], [10.376, 8.339, 20.646], [9.695, 9.984, 14.416], [5.177, 2.733, 24.7], [10.42, 2.78, 22.747], [6.987, 2.838, 17.404], [5.178, 5.174, 24.764], [1.575, 5.749, 19.352], [10.418, 8.031, 22.76], [8.674, 7.988, 24.721], [5.355, 7.148, 17.359], [6.926, 2.778, 22.746], [8.62, 9.439, 20.734], [8.677, 1.367, 23.231], [6.893, 2.953, 20.718], [5.179, 6.616, 23.242], [6.929, 4.027, 24.334], [7.785, 3.993, 19.09], [5.295, 9.489, 20.613], [1.469, 2.434, 14.498], [5.21, 0.237, 18.652], [3.427, 9.283, 24.338], [6.929, 5.503, 22.951], [1.678, 10.43, 24.759], [0.01, 2.96, 20.654], [5.176, 10.429, 24.76], [1.674, 7.988, 24.713], [8.679, 5.176, 24.766], [5.01, 5.832, 18.908], [3.613, 3.135, 20.66], [6.927, 9.282, 24.34], [1.505, 6.841, 21.075], [1.677, 6.617, 23.242], [6.928, 0.249, 22.946], [3.425, 8.027, 22.757], [1.113, 3.539, 17.181], [5.435, 10.1, 14.798], [6.864, 1.635, 19.178], [4.342, 9.664, 17.064], [3.495, 0.749, 15.25], [7.736, 10.489, 15.189], [3.225, 4.472, 18.643], [9.978, 2.789, 15.618], [0.095, 4.951, 15.005], [2.74, 2.921, 17.473], [7.245, 6.908, 12.551], [6.232, 1.755, 12.449], [9.286, 6.844, 16.593], [8.536, 1.178, 17.056], [9.802, 7.129, 11.898], [8.762, 5.497, 19.799], [3.747, 2.03, 18.997], [0.326, 6.47, 15.861], [5.668, 1.379, 16.953], [3.358, 9.956, 19.26], [3.659, 3.007, 16.01], [5.196, 8.515, 15.894], [4.067, 7.7, 14.9], [7.052, 8.338, 15.719], [7.187, 6.013, 16.455], [10.133, 6.817, 19.267], [10.421, 9.665, 18.961]]}, "structure_after_r2SCAN": {"cell_angstrom": [10.5, 10.5, 30.0], "elements": "O Si Si Si O O O Si O O O Si Si O Si O Si Si Si O Si O O Si O O O Si Si O O O O O Si O O Si O O Si O O O O Si O O Si O O O O Si O Si O O O Si Si O O Si O O O O O O O O O O O O O O O Hf O O O Hf O O O Hf O O Hf O Hf O O O O Hf O O O Hf O O Hf O O Hf Hf Hf O O O Hf O Hf O O O O O Hf Hf Hf Hf O O O Hf Hf O O Hf O O O Hf Hf Hf O Hf O O O O O O Tb Tb O Tb O W O O O O O W O W O O O W O O Tb O O", "tags": "00111100000110111001000110100110001110100111110011010100111110001101111012212111111212121221211121122221122121122121221212122111122212221121222111111111111111111111111111", "positions_angstrom": [[3.377, 3.662, 5.911], [4.443, 4.417, 6.895], [6.945, 6.323, 9.084], [4.776, 1.931, 11.719], [0.816, 8.136, 14.515], [2.34, 1.636, 17.078], [4.053, 10.207, 8.36], [3.452, 9.07, 7.357], [10.32, 10.194, 5.724], [0.429, 7.787, 7.008], [9.6, 4.135, 7.222], [0.815, 9.682, 13.799], [5.186, 10.476, 9.554], [0.727, 4.237, 5.267], [6.309, 5.783, 12.989], [4.405, 0.61, 10.844], [0.828, 7.844, 11.466], [1.226, 7.245, 8.356], [0.24, 4.218, 8.341], [6.234, 5.734, 14.561], [5.361, 7.169, 6.839], [0.87, 9.965, 8.179], [9.397, 2.346, 5.234], [8.314, 7.687, 11.495], [0.349, 1.324, 10.181], [4.699, 8.564, 6.452], [8.827, 2.553, 11.586], [9.644, 3.925, 5.635], [10.428, 0.563, 8.854], [0.927, 9.302, 12.195], [8.978, 10.277, 9.203], [4.219, 6.012, 6.772], [7.773, 5.666, 7.867], [6.551, 6.678, 5.847], [10.307, 2.671, 10.929], [4.694, 3.226, 10.808], [10.204, 3.806, 9.787], [0.819, 9.331, 6.679], [3.572, 2.119, 12.861], [2.749, 7.837, 8.194], [1.814, 3.294, 6.114], [8.016, 7.042, 10.03], [1.617, 6.696, 17.006], [2.134, 10.365, 14.354], [7.045, 4.377, 12.492], [3.26, 5.837, 11.988], [6.019, 4.172, 6.502], [0.948, 5.666, 8.452], [7.572, 10.067, 9.987], [6.615, 0.891, 9.503], [9.992, 1.498, 7.601], [4.816, 6.09, 12.386], [1.41, 1.772, 5.703], [4.581, 4.503, 9.86], [2.364, 9.515, 6.228], [7.235, 5.285, 6.357], [2.103, 6.978, 12.029], [2.746, 4.622, 12.931], [0.802, 7.833, 9.841], [2.186, 3.118, 13.046], [7.587, 2.854, 12.646], [4.112, 3.984, 8.419], [5.928, 7.349, 8.367], [10.37, 1.303, 6.02], [6.032, 5.221, 9.841], [1.008, 2.989, 11.94], [1.483, 3.366, 7.712], [8.118, 9.324, 11.379], [6.136, 9.182, 9.886], [8.201, 2.394, 14.084], [3.373, 5.42, 10.418], [8.346, 4.826, 5.241], [8.867, 5.011, 21.009], [3.566, 6.183, 22.683], [10.565, 0.932, 22.68], [8.822, 2.345, 20.741], [7.065, 8.71, 22.493], [5.407, 4.874, 20.177], [5.905, 4.947, 17.384], [3.607, 8.973, 20.36], [5.372, 7.572, 20.639], [1.833, 2.271, 20.76], [1.738, 10.035, 20.645], [10.566, 4.709, 24.068], [10.565, 2.274, 18.869], [8.814, 3.415, 24.44], [7.38, 7.047, 18.853], [1.815, 2.046, 22.962], [1.892, 4.789, 20.471], [5.315, 8.668, 24.448], [3.566, 4.707, 24.065], [8.744, 7.518, 20.874], [5.317, 2.045, 22.962], [10.406, 5.069, 18.953], [3.424, 7.496, 18.955], [8.383, 4.358, 16.13], [3.564, 3.456, 22.479], [8.841, 0.99, 18.901], [5.311, 2.433, 20.913], [1.819, 5.855, 24.499], [3.565, 0.929, 22.677], [8.816, 7.301, 22.98], [1.815, 3.415, 24.433], [7.138, 10.114, 18.448], [1.726, 0.934, 19.123], [8.816, 11.112, 24.496], [10.566, 6.185, 22.687], [7.026, 8.901, 20.2], [10.565, 9.964, 24.075], [10.518, 8.969, 20.378], [9.917, 10.36, 14.246], [5.316, 3.414, 24.434], [10.558, 3.46, 22.481], [7.05, 3.323, 17.142], [5.316, 5.854, 24.498], [1.716, 6.331, 19.113], [10.557, 8.712, 22.494], [8.813, 8.669, 24.455], [5.488, 7.588, 17.083], [7.064, 3.458, 22.48], [8.742, 10.058, 20.468], [8.815, 2.048, 22.965], [7.013, 3.545, 20.441], [5.318, 7.296, 22.976], [7.067, 4.707, 24.068], [7.94, 4.553, 18.83], [5.415, 10.078, 20.331], [1.578, 2.647, 14.436], [5.324, 0.702, 18.376], [3.566, 9.963, 24.072], [7.068, 6.183, 22.685], [1.817, 11.11, 24.493], [0.138, 3.573, 20.38], [5.314, 11.11, 24.494], [1.813, 8.668, 24.447], [8.817, 5.856, 24.5], [5.137, 6.365, 18.659], [3.728, 3.732, 20.392], [7.066, 9.962, 24.074], [1.709, 7.526, 20.808], [1.816, 7.298, 22.976], [7.066, 0.93, 22.68], [3.563, 8.708, 22.491], [1.235, 4.007, 16.947], [5.634, 10.504, 14.583], [6.967, 2.171, 18.926], [4.501, 10.065, 16.807], [3.619, 1.141, 15.112], [7.949, 10.821, 15.023], [3.359, 4.972, 18.411], [10.084, 3.122, 15.482], [0.234, 5.268, 14.774], [2.875, 3.438, 17.214], [7.283, 7.018, 12.532], [6.274, 1.877, 12.37], [9.439, 7.14, 16.415], [8.676, 1.611, 16.849], [9.84, 7.298, 11.915], [8.895, 6.088, 19.531], [3.776, 2.522, 18.79], [0.465, 6.782, 15.643], [5.716, 1.864, 16.71], [3.46, 10.434, 18.954], [3.781, 3.527, 15.747], [5.356, 8.926, 15.6], [4.267, 8.086, 14.59], [7.199, 8.632, 15.397], [7.301, 6.422, 16.193], [10.309, 7.408, 19.044], [10.58, 10.259, 18.717]]}, "notes_on_the_results": {"known_limit": "Where our DFT code holds a lanthanide's 4f shell in the core, it uses pslibrary's PAW files with an added f projector. That projector was set by agreement with VASP, so a repeat in VASP isn't wholly independent. "}, "run_times": ["melt and quench of 2 cells with the learned potential PET-MAD, 64 runs (170 atoms): 2,822 to 5,839 s each on 4 vCPUs (AMD EPYC, Intel Xeon).", "r²SCAN relaxation in our DFT code, 128 runs (170 atoms): 163 to 1,241 s each on 16 vCPUs (AMD EPYC, Intel Xeon).", "HSE06 single point in our DFT code, 3 runs (170 atoms): 606 to 1,069 s each on 16 vCPUs (AMD EPYC, Intel Xeon)."]}